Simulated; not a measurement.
{"formula": "ScSeS", "space_group": "P2_1", "property": "optical response and colour of a metal", "method": {"name": "r²SCAN", "program": "dft", "known_error": "In our tests on 21 metals, its reflectance near 633 nm missed the measured one by 4 percentage points in the median, but by 19 to 28 in copper, TiN and AuAl₂, and in an earlier test by 38 in VN."}, "notes": ["The spectrum is that of independent particles, without local fields or spin–orbit coupling. The free electrons' damping isn't calculated, but taken as 0.1 eV. The transitions between bands are smeared by 0.1 eV, and their lifetimes, which would smooth peaks and dips, are left out.", "A reflectance is a flat surface's at normal incidence, and the colour is that of its mirror reflection in daylight. They and ε are means over polarisations. The film is free-standing and has that mean ε, and the sunlight is AM1.5G. The sphere is far smaller than the wavelength, and a value for a range is a mean over photon energy. The dip is the lowest clear local minimum from 390 to 750 nm, and its place is only rough.", "The lowest plasmon is taken as the first energy at which ε₁ rises through zero with an ε₂ under 2, or under 5 if that zero is sharp. The strongest peak of energy loss can lie far higher."], "caution": "Some of these results are doubtful; see the notes after them.", "structure": {"cell": {"a": 3.865, "b": 5.033, "c": 6.613, "beta": 103.1}, "sites": [["Sc", "2a", 0.2044, 0, 0.3141], ["Se", "2a", 0.423, 0.2972, 0.9784], ["S", "2a", 0.2063, 0.4998, 0.4304]], "relaxed_in": "r²SCAN", "starting_structure": "a calculated one from the Alexandria database"}, "values": {"unscreened_plasma_energy_of_free_electrons_eV": 3.82, "least_unscreened_plasma_energy_over_polarisations_eV": 0.11, "polarisation_of_plasmon_and_onset": "in the direction in which the crystal conducts best", "lowest_plasmon_eV": 1.84, "interband_onset_eV": 1.73, "width_of_clear_window_above_plasmon_eV": 0.0, "reflectance_percent": {"450 nm": 36, "550 nm": 29, "633 nm": 23, "650 nm": 23}, "permittivity_at_633_nm": {"ε1": 8.2, "ε2": 1.1}, "dip_in_reflectance": {"wavelength_nm": 650, "reflectance_percent": 23}, "interband_ε2": {"0.5 eV": 0.02, "0.75 eV": 0.02, "1 eV": 0.03, "1.25 eV": 0.17, "1.5 eV": 0.3, "2 eV": 0.96, "3 eV": 9.0, "5 eV": 7.9}, "colour_CIELAB": {"L*": 60, "a*": -2, "b*": -10, "C*": 10}, "sunlight_absorbed_by_an_opaque_piece_percent": 61, "daylight_through_a_10_nm_film_percent": 65, "width_of_hyperbolic_range_eV": 1.44, "absorption_of_a_small_sphere_in_water_um2_per_um3": {"400 to 700 nm": 6.0, "700 to 1350 nm": 7.0}, "mean_interband_ε2_from_800_to_2500_nm": 0.1}, "ground_state": {"method": "r²SCAN", "program": "dft", "energy_above_hull_meV_per_atom": 119, "magnetic_order": "none"}, "notes_on_the_results": {"notes": ["The free electrons' plasma energy is 3.82 eV (6.6 along b, 0.1 at 3° from c and 0.1 nearly perpendicular to the bc plane). The plasmon is given for light polarised in the direction in which the crystal conducts best. With the transitions between bands, the lowest plasmon lies at 1.84 eV, where that polarisation's ε₁ rises through zero and ε₂, with the free electrons' part, is 1.9.", "Up to 8 eV, the mean ε₂ of the transitions between bands has a local peak of 14 at 3.7 eV. For light polarised in the direction in which the crystal conducts best, the ε₂ of the transitions between bands first reaches 1 at 1.73 eV. It is over 1 at the plasmon, so no clear window, in which it would stay under 1, opens there.", "At 633 nm, by axis, ε is 2.1 + 2.1i along b, 11 + 0.53i nearly perpendicular to the ab plane and 12 + 0.57i at 7° from a. Depending on the polarisation, the reflectance runs from 11 to 30%, a contrast of 19 points.", "Between 0.5 and 5 eV, a small sphere of it in water absorbs with its most prominent peak at 1.67 eV, where its cross-section for each volume is 32 μm² per μm³ and ε is −3.4 + 1.8i for the polarisation that absorbs most. By 5 eV that cross-section has risen further, to 49. The sphere's plasmon needs ε₁ near −3.5 and a small ε₂.", "From 0.3 eV, the lowest energy that is looked at, to 1.74 eV the crystal is hyperbolic: ε₁ is negative for one polarisation and positive for another, and in both larger in size than ε₂. The loss matters least at 1.04 eV, where ε is −29 + 3.9i along b and 8.8 + 0.02i nearly perpendicular to the ab plane. Its upper end is set by the negative ε₁, and just beyond it ε is −1.7 + 1.9i along b.", "Its free electrons move almost only along one direction. Such a metal often opens a gap by a Peierls distortion, which needs a larger cell or less symmetry than the relaxation allows.", "The remaining notes are on the crystal's structure and ground state.", "The ground state's bands, in r²SCAN, touch or overlap only slightly, and that functional can close a real gap."]}, "run_times": {"this_property": ["r²SCAN single point with independent-particle optics (6 atoms, 528 k-points, 47 empty bands): 99 min on 4 vCPUs (AMD EPYC)."]}}